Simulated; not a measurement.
{"formula": "CuMg30MnO32", "space_group": "P4/mmm", "property": "band gap", "method": {"name": "HSE06, without phonons or spin–orbit coupling", "program": "dft", "known_error": "In our tests on 44 magnetic insulators of 3d metals, HSE06 missed the measured gap, mostly an edge of absorption, by 0.7 eV on average, and was usually too wide."}, "notes": ["Whether the gap is direct is left open, since the calculated cell is nearly 32 copies of a smaller one, whose bands it folds together.", "The remaining notes are on the crystal's structure and ground state.", "r²SCAN binds monovalent Cu in oxides too weakly against divalent Cu and the metal, by about 0.1 eV for each Cu atom in our test against measurement. So it makes Cu₂O unstable against CuO and Cu, though the real one is stable.", "r²SCAN+U can choose the wrong magnetic order, or give one to a crystal that really has none."], "caution": "The crystal's structure or ground state is in some doubt; see the notes after the results.", "structure": {"cell": {"a": 8.444, "c": 8.39}, "sites": [["Cu", "1a", 0, 0, 0], ["Mg", "1c", 0.5, 0.5, 0], ["Mg", "1d", 0.5, 0.5, 0.5], ["Mg", "2e", 0, 0.5, 0.5], ["Mg", "2f", 0, 0.5, 0], ["Mg", "4j", 0.2493, 0.2493, 0], ["Mg", "4k", 0.2509, 0.2509, 0.5], ["Mg", "8s", 0.2516, 0, 0.2473], ["Mg", "8t", 0.2501, 0.5, 0.2495], ["Mn", "1b", 0, 0, 0.5], ["O", "2g", 0, 0, 0.2436], ["O", "2h", 0.5, 0.5, 0.2503], ["O", "4i", 0, 0.5, 0.2507], ["O", "4l", 0.2578, 0, 0], ["O", "4m", 0.2539, 0, 0.5], ["O", "4n", 0.2509, 0.5, 0], ["O", "4o", 0.2505, 0.5, 0.5], ["O", "8r", 0.2494, 0.2494, 0.2502]], "relaxed_in": "r²SCAN+U (U = 1.7 eV on Mn)", "starting_structure": "a calculated one from the Materials Project"}, "values": {"band_gap_eV": 2.05, "gap_type": null, "least_direct_gap_eV": null, "sizes_of_the_largest_moments_within_atomic_spheres_μB": {"Mn": 4.15, "Cu": 0.7}}, "ground_state": {"method": "r²SCAN+U", "program": "dft", "energy_above_hull_meV_per_atom": 17, "band_gap_eV": 0.61, "magnetic_order": "ferrimagnetic", "kind_of_order_is_decided_in_this_method": false}, "notes_on_the_results": {"notes": ["The remaining notes are on the crystal's structure and ground state.", "The magnetic order is undecided, since the lowest states are too close to rank with confidence."]}, "run_times": {"this_property": ["HSE06 single point with band energies (64 atoms, 8 k-points, bands at 3 k-points, spin-polarised): 56 s on 32 vCPUs (Intel Xeon)."]}}